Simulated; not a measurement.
{"material": "amorphous Al₆₂Zr₂₄Mg₁₄ oxide", "nominal_atomic_percent": {"Al": 24.31, "Mg": 5.49, "O": 60.78, "Zr": 9.41}, "how_its_cells_were_made": "The learned potential PET-MAD-S 1.6 cooled 6 melts of about 99 atoms (starting temperature 3400 to 4400 K) at 74 to 96 K/ps, with its pressure corrected to DFT's, to 45% of their starting temperature, and then to 300 K in a few ps. VASP, in r²SCAN+rVV10 without spin, then relaxed each glass's atoms and volume at 0 K. Springs kept the hot anions from pairing. So fast a quench leaves more disorder than a real glass has, and the composition may really crystallise or unmix.", "cell": "Number 3 of 6. One cell's values scatter about the glass's.", "atoms_in_the_cell": {"Al": 24, "Mg": 5, "O": 59, "Zr": 9}, "structure": {"method": "A learned potential's quench, last relaxed in r²SCAN+rVV10 by our DFT code.", "cubic_cell_side_angstrom": 10.425, "positions_angstrom": {"Al": [[2.91, 3.66, 5.12], [6.19, 4.16, 7.56], [7.68, 10.03, 3.54], [9.8, 6.98, 5.42], [1.51, 5.69, 9.93], [3.26, 3.83, 8.09], [0.87, 0.33, 10.12], [5.9, 4.3, 4.43], [3.95, 6.72, 4.75], [9.86, 0.93, 5.59], [2.57, 1.43, 1.57], [7.2, 7.13, 4.51], [7.25, 0.23, 0.6], [8.99, 5.07, 9.19], [0.64, 4.82, 7.02], [7.68, 7.01, 7.78], [0.0, 3.96, 4.2], [1.9, 8.37, 4.99], [5.15, 1.34, 8.25], [6.9, 7.94, 1.21], [5.05, 2.17, 2.1], [2.5, 0.76, 4.66], [9.21, 6.12, 2.44], [6.73, 3.15, 10.28]], "Mg": [[2.99, 4.52, 2.49], [5.58, 1.66, 5.2], [2.11, 0.98, 7.62], [7.36, 10.17, 8.08], [10.0, 3.44, 1.03]], "O": [[0.64, 1.59, 8.79], [8.18, 0.88, 9.61], [3.57, 2.05, 5.19], [0.58, 8.05, 6.16], [9.2, 10.2, 4.41], [4.1, 0.74, 2.46], [1.74, 3.9, 3.86], [3.3, 8.96, 1.52], [3.15, 7.56, 6.23], [2.65, 0.44, 0.02], [5.63, 0.37, 6.85], [5.72, 2.87, 3.5], [8.75, 0.87, 6.97], [0.44, 9.41, 8.89], [1.5, 7.47, 10.07], [6.34, 2.68, 8.57], [4.24, 7.4, 3.13], [3.35, 9.62, 4.79], [7.98, 8.96, 0.14], [6.57, 8.35, 7.89], [6.19, 3.5, 5.98], [3.64, 2.14, 8.11], [2.14, 3.91, 6.7], [5.59, 0.1, 9.4], [0.17, 6.99, 1.75], [8.17, 6.66, 1.13], [3.52, 2.94, 1.57], [0.57, 1.68, 1.05], [7.33, 5.32, 8.22], [5.46, 7.37, 0.35], [1.25, 6.04, 8.07], [1.19, 0.62, 5.89], [9.86, 2.46, 4.81], [8.18, 7.15, 6.12], [0.26, 9.58, 0.97], [8.34, 0.33, 2.08], [9.74, 4.05, 7.87], [9.03, 7.09, 3.87], [6.97, 8.37, 3.13], [1.1, 9.03, 3.5], [3.9, 7.65, 8.82], [9.67, 4.44, 2.69], [4.66, 4.9, 7.99], [6.87, 5.56, 3.89], [2.13, 6.78, 4.11], [9.11, 6.89, 8.82], [3.13, 9.74, 7.89], [2.85, 5.89, 1.13], [5.54, 7.54, 5.38], [6.18, 0.12, 4.18], [5.88, 9.59, 1.29], [4.15, 4.9, 4.62], [10.36, 5.27, 5.48], [2.72, 4.49, 9.57], [8.44, 3.53, 10.09], [1.7, 1.15, 3.16], [5.72, 4.48, 0.26], [10.39, 5.04, 10.35], [6.34, 1.84, 0.93]], "Zr": [[4.77, 8.75, 6.94], [9.22, 2.1, 8.48], [4.83, 9.33, 3.11], [10.43, 0.15, 2.66], [2.09, 7.56, 2.19], [1.74, 8.08, 8.06], [4.47, 5.79, 10.04], [4.23, 9.24, 10.21], [9.77, 7.93, 0.08]]}}, "density": {"method": "The volume that VASP's r²SCAN+rVV10 gave after the learned potential's quench.", "known_error": "It was 4% from the measured density (root mean square) in 45 oxide glasses and dense films.", "g_per_cm3": 3.71}, "thermal_conductivity": {"method": "Calculated by the harmonic theory of Allen and Feldman, in r²SCAN+rVV10 without spin, by our plane-wave PAW DFT code. That relaxed the cell's atoms again at its volume, to 0.003 eV/Å, and found its force constants by perturbation theory, at 500 eV and Γ. They were interpolated to 4×4×4 wavevectors, with the long-ranged forces of the Born charges. A mode's diffusivity sums its couplings to the others by the heat flux, and we gave that sum's delta function a Gaussian's standard deviation of 1.4 meV, which is four spacings of the lower half of the modes. The modes have Bose–Einstein statistics, and the structure is frozen at every temperature. Anharmonicity, the long free paths of sound waves, any electrons' heat and a film's interfaces are left out.", "known_error": "It usually reads low, and it failed its check on films. For about 55 bulk oxide glasses at room temperature, it gave a median 0.8 of the measured value, and 0.65 to 1.1 for eight in ten. About a quarter of those were measured as diffusivities, which we multiplied by our own heat capacities. For 19 oxide and nitride films the median was 0.8 too, but that range was 0.5 to 1.6, and it predicted the changes between one laboratory's films no better than assuming none. In–Zn and In–Ga–Zn oxides read 0.45 to 0.75, and no oxide of Hf or Zr could be checked. Other temperatures are nearly unchecked, and the cold values can be much lower still, as Si₃N₄'s was at 100 K.", "at_300_k_w_per_m_k": 1.2, "along_x_y_and_z_at_300_k_w_per_m_k": [1.16, 1.17, 1.27], "by_temperature_w_per_m_k": {"100 K": 0.51, "150 K": 0.767, "200 K": 0.96, "250 K": 1.1, "300 K": 1.2, "400 K": 1.33, "500 K": 1.4, "600 K": 1.45}}, "dielectric_response": {"method": "Perturbation theory in r²SCAN+rVV10 by our DFT code, on a shifted 2×2×2 mesh, with the ions' part from the harmonic modes at Γ. One soft mode can dominate that part in a cell.", "known_error": "These weren't themselves checked against measurements. In 356 oxide cells both constants were a median 2% above those of a method in VASP, whose static constant erred by about 25% against measured oxides. That one was 1.6 to 1.8 times too high for five of nine films with much La or Zr, and only 0.4 to 0.6 of the four highest measured constants, those of Nb₂O₅, SrTa₂O₆, LaLuO₃ and a bismuth borate.", "electronic_dielectric_constant": 3.24, "static_dielectric_constant": 11.6, "mean_born_charges_e": {"Al": 2.78, "Mg": 2.13, "O": -2.0, "Zr": 4.5}}, "run_times": ["r²SCAN+rVV10 relaxation, perturbation theory with a field and Allen–Feldman sums in our DFT code (97 atoms): 346 s on 16 vCPUs (AMD EPYC)."]}